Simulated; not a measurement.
{"formula": "Y2NiIrSi4", "space_group": "Amm2", "property": "relaxed structure and formation energy", "method": {"name": "r²SCAN", "program": "dft", "known_error": "On alloys and other crystals with few anions or none in our tests, it missed measured formation enthalpies by 0.05 eV per atom and volumes by 1.5% on average. Its competing phases and elements may have used any of our builds. Put on one zero, their energies agreed within 0.13 meV per atom in nine of ten, but about one magnetic run in fifty ended in another state."}, "notes": ["A learned potential took the relaxation's first steps, and DFT finished it. No distortion of lower symmetry was looked for, except any that an order of spins or orbitals brings, so the crystal may be unstable against one.", "The values with spin–orbit coupling rest on a further run, with no atom moved. All the others leave it out.", "The hull is built from a list of measured and predicted phases of these elements, in the same method. Most of those were relaxed by a learned potential and then loosely by DFT, which in a few left the potential's cell as it was.", "In our tests the cohesive energies of 22 transition metals missed by 0.4 eV per atom on average, and a compound carries its elements' errors in proportion.", "The states at the Fermi level are averaged over about 0.1 eV.", "A label such as Y1 counts that element's sites, in the structure's order.", "The formation energy is relative to hcp Y (ferromagnetic in r²SCAN, unlike the real metal; the moments lower that metal by about 40 meV per Y atom), ferromagnetic fcc Ni, fcc Ir and diamond Si.", "Our list of phases has no other structure of this formula, so none was compared."], "structure": {"cell": {"a": 4.039, "b": 4.068, "c": 16.578}, "sites": [["Y", "2a", 0, 0, 0], ["Y", "2b", 0.5, 0, 0.2108], ["Ni", "2a", 0, 0, 0.778], ["Ir", "2b", 0.5, 0, 0.4241], ["Si", "2a", 0, 0, 0.3474], ["Si", "2a", 0, 0, 0.6434], ["Si", "2b", 0.5, 0, 0.5654], ["Si", "2b", 0.5, 0, 0.8474]], "relaxed_in": "r²SCAN", "before_relaxation": {"source": "a calculated one from the Open Quantum Materials Database", "space_group": "Amm2", "cell": {"a": 4.093, "b": 4.059, "c": 16.555}, "sites": [["Y", "2a", 0, 0, 0], ["Y", "2b", 0.5, 0, 0.2089], ["Ni", "2a", 0, 0, 0.7771], ["Ir", "2b", 0.5, 0, 0.4233], ["Si", "2a", 0, 0, 0.3472], ["Si", "2a", 0, 0, 0.6415], ["Si", "2b", 0.5, 0, 0.5655], ["Si", "2b", 0.5, 0, 0.8457]]}}, "values": {"formation_energy_eV_per_atom": -0.93, "energy_above_hull_meV_per_atom": 23, "cohesive_energy_eV_per_atom": 5.77, "band_gap_eV": 0.0, "states_at_fermi_level_per_eV_per_atom": 0.38, "unenhanced_sommerfeld_coefficient_mJ_per_K2_per_mol_of_atoms": 0.89, "density_g_per_cm3": 6.6, "volume_Å3_per_atom": 17.02, "magnetic_order": "none", "formation_energy_with_spin_orbit_eV_per_atom": -0.926, "band_gap_with_spin_orbit_eV": 0.0, "states_at_fermi_level_with_spin_orbit_per_eV_per_atom": 0.38, "dimensions_of_bonding": 3, "is_polar": true, "nearest_neighbours_Å": {"Ni–Si": 2.23, "Ir–Si": 2.34, "Y–Si": 3.03}, "neighbours": {"Y1": "10 Si at 3.06 to 3.25 Å and 4 Ir at 3.13 Å", "Y2": "10 Si at 3.03 to 3.15 Å and 4 Ni at 3.08 Å", "Ni": "5 Si (1 at 2.23, 2 at 2.32 and 2 at 2.34 Å) and 4 Y at 3.08 Å", "Ir": "5 Si (1 at 2.34, 2 at 2.39 and 2 at 2.40 Å) and 4 Y at 3.13 Å", "Si1 and Si4": "2 Ni at 2.32 to 2.34 Å, 2 Ir at 2.39 to 2.40 Å, 4 Si at 2.87 Å and 4 Y at 3.03 to 3.25 Å", "Si2": "1 Ni at 2.23 Å, 2 Si at 2.40 Å and 6 Y (4 at 3.08 and 2 at 3.13 Å)", "Si3": "1 Ir at 2.34 Å, 2 Si at 2.40 Å and 6 Y (4 at 3.06 and 2 at 3.15 Å)"}, "shortest_distances_of_other_pairs_Å": {"Ni–Ir": 3.75}, "lowest_mixture_of_other_formulas": [{"formula": "Y2Ir3Si5", "space_group": "Ibam", "share_of_atoms": 0.417, "formation_energy_eV_per_atom": -1.048, "structure_is_from": "the Materials Project"}, {"formula": "YNiSi2", "space_group": "Cmcm", "share_of_atoms": 0.333, "formation_energy_eV_per_atom": -0.872, "structure_is_from": "the Materials Project"}, {"formula": "Y2NiSi3", "space_group": "P6/mmm", "share_of_atoms": 0.25, "formation_energy_eV_per_atom": -0.901, "structure_is_by_analogy": true}], "energy_above_that_mixture_meV_per_atom": 23}, "notes_on_the_results": {"notes": ["No lower state came from starting with parallel or opposed spins."]}, "run_times": {"relaxation_and_ground_state": ["The learned potential PET-OMat, first guess at the structure, which DFT may not use (8 atoms): 9 s on 4 vCPUs (Intel Xeon).", "r²SCAN single point, 7 runs (8 atoms): from 11 s (288 k-points, light settings) to 26 s (630 k-points) on 4 vCPUs (AMD EPYC), summing to 2.1 min.", "r²SCAN single point, 4 runs (16 atoms, spin-polarised, light settings): from 15 s to 17 s (both of those: 144 k-points) on 16 vCPUs (AMD EPYC), summing to 65 s.", "r²SCAN relaxation, 2 runs (8 atoms, 5 steps): 11 s (270 k-points) and 17 s (630 k-points) on 16 vCPUs (AMD EPYC).", "r²SCAN single point with band energies (8 atoms, 320 k-points, bands at 274 k-points): 12 s on 16 vCPUs (AMD EPYC).", "r²SCAN single point with density of states (8 atoms, 189 k-points, 1,512-point k-mesh for the density of states): 9 s on 16 vCPUs (AMD EPYC).", "r²SCAN+SOC single point with density of states (8 atoms, 189 k-points, 1,512-point k-mesh for the density of states): 33 s on 16 vCPUs (AMD EPYC).", "Together these used 48 vCPU-minutes."]}}